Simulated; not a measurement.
{"formula": "Rb2MgBe2Se4", "space_group": "C2/m", "property": "electric field gradients and quadrupole couplings", "method": {"name": "r²SCAN", "program": "dft", "known_error": "In our tests on 74 crystals, 83 quadrupole couplings of various elements lay typically 10% from the measured ones, and within 25% four times in five, though small ones can be far off."}, "notes": ["The gradients are for atoms at rest. Vzz is the tensor's principal value of largest size. A coupling is the size of eQVzz/h, for the isotope's tabulated quadrupole moment Q (Stone, IAEA, INDC(NDS)-0833, 2021). A site's number counts its element's sites in the structure's order.", "The remaining notes are on the crystal's structure and ground state.", "The gap in r²SCAN is typically 20 to 30% too narrow, by our tests."], "values": {"sites": {"Rb": {"Vzz_1e21_V_per_m2": -4.32, "asymmetry": 0.28, "isotope": "87Rb", "quadrupole_coupling_size_MHz": 13.9, "highest_NQR_line_MHz": 7.05}, "Mg": {"Vzz_1e21_V_per_m2": 2.36, "asymmetry": 0.0, "Vzz_axis": "towards a neighbouring Se", "isotope": "25Mg", "quadrupole_coupling_size_MHz": 11.3, "highest_NQR_line_MHz": 3.4}, "Be": {"Vzz_1e21_V_per_m2": -0.26, "asymmetry": 0.17, "isotope": "9Be", "quadrupole_coupling_size_MHz": 0.331, "highest_NQR_line_MHz": 0.166}, "Se1": {"Vzz_1e21_V_per_m2": -7.29, "asymmetry": 0.49}, "Se2": {"Vzz_1e21_V_per_m2": 8.8, "asymmetry": 0.07}}}, "structure": {"cell": {"a": 15.083, "b": 3.852, "c": 7.878, "beta": 108.5}, "sites": [["Rb", "4i", 0.127, 0, 0.5336], ["Mg", "2a", 0, 0, 0], ["Be", "4i", 0.3252, 0, 0.024], ["Se", "4i", 0.2065, 0, 0.1529], ["Se", "4i", 0.4688, 0, 0.2099]], "relaxed_in": "r²SCAN", "starting_structure": "a calculated one from the Alexandria database"}, "ground_state": {"method": "r²SCAN", "program": "dft", "energy_above_hull_meV_per_atom": 31, "magnetic_order": "none"}, "run_times": {"this_property": ["r²SCAN single point with electric field gradients (9 atoms, 200 k-points): 26 s on 4 vCPUs (Intel Xeon)."]}}